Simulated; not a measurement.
{"material": "amorphous SiO₂/largely crystalline HfO₂ with an oxide layer of 50% La and 50% Pm", "family": "dipole layers between amorphous silica and largely crystalline hafnia", "design": {"dopant": "La", "codopant": "Pm", "share": 50}, "added_cations_1e14_per_cm2": {"La": 3.63, "Pm": 3.63}, "method": "Learned potentials made this structure. NEP89 quenched the two films, and PET-MAD relaxed them, and then, with every mass set to 25 u, melted the middle of the stack at 5000 K, held it at 3200 K for 4.5 ps, cooled it to 1400 K in 9 ps and then to 100 K, and relaxed it. r²SCAN in our DFT code at 500 eV (PAW, Γ point, dipole correction) then relaxed it for up to 12 steps, towards 0.12 eV/Å. Atoms tagged 0 stayed where the potentials put them, and those tagged 2 moved as one body. The undoped stacks' and crystalline oxides' values were calculated beforehand in our DFT code, with the same PAW files. A threshold shift is the vacuum step of a blank, which is the same stack with a layer of HfO₂, less this stack's. The learned potential is poor for open 4f shells, so it melted La in place of Pm, and only the DFT relaxation tells the two apart. There Pm is trivalent, with its 4f electrons held in the core, so their levels are left out of the gap.", "check_against_measurements": "This method missed its check: for six elements, differences between mean shifts were 0.32 V off, where 0.25 was allowed and predicting no change gives 0.44. That supports a large change's direction, and not its size. The other quantities are unchecked. No measured shift was compared for Pm.", "limits": "There is no silicon channel, gate metal or fixed charge, and the layer was put at the interface by hand. The potentials have no explicit long-range electrostatics. PET-MAD's energies favour large dipoles more than r²SCAN's do, so it probably exaggerates differences between layers. The slab's free faces can set its gap. The melt's height is fixed by an assumed volume for each oxide, which the added thickness mostly repeats.", "note": "This is one small glass. Its step scatters from glass to glass by 0.6 to 1.2 V, depending on the layer, so only the mean of many is a prediction. A state's shares are as our DFT code divides it among the atoms, and another division would give other shares.", "caution": "Some of these results are doubtful; see the notes after them.", "zero_of_the_shifts": "The blank only adds HfO₂ to HfO₂, which should shift nothing, yet its vacuum step lies 0.26 ± 0.05 V from that of the stack with no layer, for an unknown cause. So the zero of these shifts is unsure by about that much, and those from the blank were mostly more negative than the measured ones.", "threshold_shift_of_all_cells_V": {"mean": -0.675, "standard_error": 0.064, "cells": 128, "mean_from_the_stack_with_no_layer": -0.411}, "r2SCAN": {"vacuum_step_hafnia_less_silica_eV": -0.874, "slab_gap_eV": 3.783, "highest_filled_state_shares": {"Si": 0.0, "O": 0.93, "Hf": 0.05, "Pm": 0.01, "La": 0.0}, "lowest_empty_state_shares": {"Si": 0.0, "O": 0.38, "Hf": 0.6, "Pm": 0.0, "La": 0.01}, "threshold_shift_V": -0.992, "largest_force_left_eV_per_angstrom": 0.118, "dopants": {"La": {"effective_coordination_number": 5.11, "oxygen_bond_angstrom": 2.41, "share_of_its_oxygens_on_Si": 0.6, "share_of_its_oxygens_on_Hf": 0.45}, "Pm": {"effective_coordination_number": 5.84, "oxygen_bond_angstrom": 2.404, "share_of_its_oxygens_on_Si": 0.52, "share_of_its_oxygens_on_Hf": 0.57}}, "Si_O_Si_bridges": 40, "oxygens_on_one_Si": 16, "O_O_bonds": 0}, "structure_from_the_learned_potentials": {"cell_angstrom": [10.5, 10.5, 30.0], "elements": "Si O O O O Si O Si O O O O O O O O Si O O O O Si Si O Si Si Si Si O O O O O O O O O Si O O O Si Si O O O Si O Si Si Si Si O O Si O O O O O O O Si Si O O Si Si O Si O O O O O O O Hf O O O O O O Hf Hf Hf Hf Hf Hf Hf O O Hf Hf Hf Hf Hf Hf Hf Hf Hf Hf O O O O O Hf O O O Hf O O Hf O O O O O O O O O O O O O Hf O O Hf O O O O O Hf O O O O O O Pm O O O O O Pm Pm La Pm O O La O O La O O La", "tags": "00000110011001011111111110001000100000011011111001110100100101001111111022111212111212111222212111111221221221112122111222122212221122221112211211111111111111111111", "positions_angstrom": [[9.438, 1.567, 7.62], [3.667, 6.087, 7.78], [10.252, 8.343, 6.0], [7.912, 2.169, 7.773], [0.241, 3.894, 8.901], [5.402, 2.302, 12.839], [0.745, 1.531, 15.382], [0.986, 3.529, 7.528], [6.335, 0.138, 7.535], [8.195, 1.447, 11.163], [8.864, 9.648, 12.614], [3.45, 8.221, 9.303], [4.907, 9.695, 5.643], [1.607, 2.537, 10.682], [9.073, 8.654, 8.499], [3.832, 2.386, 12.752], [6.177, 7.42, 11.076], [0.132, 0.701, 11.59], [6.33, 8.12, 16.406], [6.64, 5.446, 15.073], [5.629, 8.918, 11.452], [9.622, 4.675, 9.816], [7.249, 2.649, 10.56], [5.239, 3.982, 16.545], [0.851, 1.176, 10.201], [6.342, 1.71, 7.89], [2.511, 9.424, 8.713], [1.383, 8.343, 6.203], [8.845, 0.781, 16.199], [2.467, 2.821, 7.65], [5.47, 8.047, 7.583], [5.261, 2.635, 7.074], [6.062, 6.579, 12.412], [9.355, 0.16, 6.84], [1.267, 4.969, 6.854], [10.402, 2.577, 6.764], [9.43, 6.233, 9.24], [3.481, 10.419, 6.055], [10.253, 1.352, 9.014], [1.848, 10.424, 9.803], [8.191, 3.864, 9.954], [2.72, 5.62, 6.533], [9.661, 1.783, 15.222], [10.291, 4.547, 11.297], [6.182, 2.025, 9.482], [3.47, 9.758, 12.516], [5.474, 4.344, 14.98], [7.583, 8.795, 6.254], [6.082, 9.27, 6.719], [9.132, 0.73, 12.262], [5.062, 9.788, 12.736], [9.081, 7.694, 9.778], [2.229, 6.995, 5.769], [1.169, 3.44, 13.149], [9.071, 9.065, 6.911], [2.196, 9.582, 5.484], [4.125, 5.009, 14.352], [1.453, 8.596, 7.809], [3.56, 4.339, 5.867], [7.664, 7.677, 10.513], [3.37, 10.364, 7.695], [10.211, 8.158, 10.839], [4.518, 7.212, 8.592], [3.714, 2.834, 6.554], [3.461, 6.578, 16.449], [6.339, 0.266, 16.869], [10.007, 8.427, 12.464], [2.9, 5.641, 15.211], [2.274, 5.233, 11.385], [1.353, 3.933, 11.618], [1.922, 6.383, 14.18], [3.457, 1.497, 5.624], [0.333, 9.762, 22.489], [3.838, 1.988, 22.697], [1.757, 5.706, 20.216], [0.564, 4.388, 18.186], [5.358, 3.35, 20.841], [7.336, 0.515, 24.078], [3.524, 4.352, 18.748], [7.332, 9.761, 22.491], [4.069, 9.274, 18.101], [3.925, 1.767, 18.258], [2.332, 3.252, 20.905], [5.584, 6.922, 24.509], [7.226, 0.46, 20.565], [3.836, 0.514, 24.076], [2.234, 5.808, 18.014], [7.322, 7.497, 20.262], [0.371, 7.475, 20.085], [2.084, 8.353, 22.974], [9.085, 3.106, 22.993], [9.083, 4.48, 24.462], [2.086, 1.665, 24.513], [9.374, 5.635, 17.828], [5.585, 8.352, 22.973], [0.446, 0.328, 20.365], [4.797, 9.76, 16.3], [3.868, 1.89, 20.148], [7.308, 3.936, 20.17], [3.876, 5.222, 20.458], [3.843, 9.163, 20.045], [7.334, 5.772, 24.088], [3.834, 5.772, 24.087], [5.546, 8.258, 20.886], [9.084, 6.921, 24.508], [5.583, 9.726, 24.44], [7.346, 9.405, 19.38], [2.082, 4.48, 24.462], [5.586, 3.104, 22.994], [7.93, 7.093, 18.389], [2.009, 4.614, 16.122], [5.152, 0.386, 20.506], [0.334, 5.771, 24.086], [6.145, 5.725, 20.079], [3.833, 4.512, 22.508], [0.336, 0.515, 24.076], [7.752, 4.402, 18.224], [2.554, 0.347, 20.311], [3.448, 0.526, 15.549], [0.334, 4.513, 22.507], [5.584, 4.48, 24.462], [7.335, 4.514, 22.507], [2.067, 8.339, 20.851], [0.335, 1.99, 22.698], [9.088, 9.725, 24.441], [2.083, 6.921, 24.507], [0.049, 9.352, 19.171], [3.835, 7.236, 22.692], [0.334, 7.235, 22.69], [9.085, 8.351, 22.974], [9.095, 8.084, 20.956], [7.148, 2.073, 19.346], [2.087, 3.104, 22.993], [9.086, 1.664, 24.515], [7.334, 7.235, 22.69], [7.337, 1.99, 22.699], [9.209, 1.539, 13.645], [0.602, 2.032, 19.308], [0.438, 3.962, 20.208], [5.588, 1.665, 24.516], [2.086, 9.727, 24.442], [3.784, 6.86, 19.218], [9.107, 0.68, 20.947], [3.83, 9.76, 22.488], [9.087, 3.359, 20.907], [5.689, 6.192, 17.53], [0.976, 8.787, 12.966], [0.591, 7.001, 18.11], [9.271, 6.325, 15.993], [9.201, 3.299, 15.601], [5.924, 2.936, 14.288], [2.198, 1.015, 13.524], [10.274, 5.106, 14.275], [7.183, 7.456, 14.22], [2.092, 2.317, 17.186], [5.842, 0.724, 12.75], [6.308, 3.149, 11.769], [8.259, 9.285, 17.311], [5.336, 6.681, 9.868], [9.606, 5.722, 19.963], [7.037, 2.413, 16.913], [9.36, 7.127, 13.174], [5.37, 9.095, 14.184], [2.658, 7.375, 12.179]]}, "structure_after_r2SCAN": {"cell_angstrom": [10.5, 10.5, 30.0], "elements": "Si O O O O Si O Si O O O O O O O O Si O O O O Si Si O Si Si Si Si O O O O O O O O O Si O O O Si Si O O O Si O Si Si Si Si O O Si O O O O O O O Si Si O O Si Si O Si O O O O O O O Hf O O O O O O Hf Hf Hf Hf Hf Hf Hf O O Hf Hf Hf Hf Hf Hf Hf Hf Hf Hf O O O O O Hf O O O Hf O O Hf O O O O O O O O O O O O O Hf O O Hf O O O O O Hf O O O O O O Pm O O O O O Pm Pm La Pm O O La O O La O O La", "tags": "00000110011001011111111110001000100000011011111001110100100101001111111022111212111212111222212111111221221221112122111222122212221122221112211211111111111111111111", "positions_angstrom": [[9.438, 1.567, 7.62], [3.667, 6.087, 7.78], [10.252, 8.343, 6.0], [7.912, 2.169, 7.773], [0.241, 3.894, 8.901], [5.393, 2.187, 12.792], [0.764, 1.472, 15.278], [0.986, 3.529, 7.528], [6.335, 0.138, 7.535], [8.21, 1.393, 11.092], [8.879, 9.642, 12.595], [3.45, 8.221, 9.303], [4.907, 9.695, 5.643], [1.632, 2.542, 10.618], [9.073, 8.654, 8.499], [3.83, 2.262, 12.666], [6.209, 7.333, 11.035], [0.16, 0.722, 11.59], [6.281, 7.98, 16.294], [6.496, 5.341, 15.076], [5.579, 8.788, 11.402], [9.628, 4.674, 9.825], [7.262, 2.622, 10.553], [5.073, 3.878, 16.473], [0.862, 1.182, 10.191], [6.342, 1.71, 7.89], [2.511, 9.424, 8.713], [1.383, 8.343, 6.203], [8.838, 0.831, 16.112], [2.467, 2.821, 7.65], [5.47, 8.047, 7.583], [5.261, 2.635, 7.074], [6.184, 6.426, 12.327], [9.355, 0.16, 6.84], [1.267, 4.969, 6.854], [10.402, 2.577, 6.764], [9.43, 6.233, 9.24], [3.481, 10.419, 6.055], [10.253, 1.352, 9.014], [1.843, 10.417, 9.794], [8.202, 3.853, 9.971], [2.72, 5.62, 6.533], [9.69, 1.81, 15.133], [10.316, 4.549, 11.303], [6.18, 2.019, 9.475], [3.467, 9.746, 12.407], [5.35, 4.222, 14.919], [7.583, 8.795, 6.254], [6.082, 9.27, 6.719], [9.144, 0.724, 12.225], [5.051, 9.702, 12.666], [9.101, 7.696, 9.774], [2.229, 6.995, 5.769], [1.219, 3.423, 13.096], [9.071, 9.065, 6.911], [2.196, 9.582, 5.484], [4.037, 4.836, 14.185], [1.453, 8.596, 7.809], [3.56, 4.339, 5.867], [7.68, 7.691, 10.488], [3.37, 10.364, 7.695], [10.245, 8.173, 10.817], [4.518, 7.212, 8.592], [3.714, 2.834, 6.554], [3.467, 6.458, 16.253], [6.309, 0.122, 16.679], [10.025, 8.436, 12.444], [2.853, 5.553, 15.024], [2.297, 5.225, 11.28], [1.404, 3.92, 11.571], [1.887, 6.339, 14.009], [3.457, 1.497, 5.624], [0.229, 9.623, 22.254], [3.733, 1.849, 22.462], [1.657, 5.598, 20.01], [0.494, 4.255, 17.974], [5.23, 3.243, 20.587], [7.232, 0.377, 23.843], [3.303, 4.131, 18.554], [7.228, 9.623, 22.256], [3.986, 9.135, 17.93], [3.687, 1.582, 18.013], [2.209, 3.113, 20.692], [5.48, 6.784, 24.274], [7.123, 0.337, 20.358], [3.731, 0.375, 23.841], [2.181, 5.727, 17.812], [7.225, 7.383, 20.022], [0.27, 7.325, 19.849], [1.98, 8.214, 22.738], [8.981, 2.967, 22.758], [8.979, 4.341, 24.227], [1.982, 1.527, 24.278], [9.289, 5.482, 17.551], [5.481, 8.214, 22.738], [0.334, 0.19, 20.126], [4.761, 9.595, 16.131], [3.724, 1.772, 19.884], [7.218, 3.814, 19.927], [3.797, 5.034, 20.216], [3.745, 9.079, 19.856], [7.23, 5.634, 23.853], [3.73, 5.634, 23.852], [5.439, 8.134, 20.657], [8.98, 6.783, 24.273], [5.479, 9.588, 24.205], [7.272, 9.286, 19.176], [1.978, 4.341, 24.227], [5.482, 2.966, 22.759], [7.874, 6.952, 18.173], [1.878, 4.576, 15.91], [5.046, 0.297, 20.276], [0.23, 5.633, 23.851], [6.056, 5.596, 19.814], [3.728, 4.374, 22.273], [0.231, 0.377, 23.841], [7.647, 4.288, 17.986], [2.432, 0.235, 20.153], [3.487, 0.319, 15.255], [0.229, 4.375, 22.272], [5.48, 4.342, 24.227], [7.231, 4.376, 22.272], [1.959, 8.213, 20.604], [0.231, 1.852, 22.463], [8.983, 9.586, 24.206], [1.979, 6.783, 24.272], [-0.098, 9.227, 18.926], [3.731, 7.097, 22.456], [0.229, 7.097, 22.455], [8.981, 8.213, 22.738], [8.997, 7.924, 20.73], [7.047, 1.953, 19.143], [1.982, 2.966, 22.758], [8.981, 1.526, 24.28], [7.23, 7.097, 22.455], [7.232, 1.852, 22.464], [9.161, 1.578, 13.581], [0.504, 1.898, 19.046], [0.336, 3.851, 19.991], [5.483, 1.526, 24.28], [1.982, 9.588, 24.207], [3.737, 6.634, 18.95], [9.011, 0.565, 20.748], [3.726, 9.622, 22.253], [8.988, 3.234, 20.674], [5.65, 6.054, 17.353], [0.975, 8.848, 12.962], [0.508, 6.865, 17.881], [9.184, 6.281, 15.769], [9.337, 3.365, 15.492], [5.886, 2.822, 14.26], [2.236, 0.923, 13.479], [10.351, 5.085, 14.104], [7.211, 7.282, 14.163], [1.865, 2.392, 17.092], [5.868, 0.619, 12.693], [6.329, 3.076, 11.781], [8.252, 9.194, 17.134], [5.357, 6.626, 9.819], [9.52, 5.57, 19.711], [6.929, 2.282, 16.716], [9.423, 7.087, 13.095], [5.356, 8.931, 14.066], [2.598, 7.424, 12.035]]}, "notes_on_the_results": {"known_limit": "Where our DFT code holds a lanthanide's 4f shell in the core, it uses pslibrary's PAW files with an added f projector. That projector was set by agreement with VASP, so a repeat in VASP isn't wholly independent. "}, "run_times": ["melt and quench of 2 cells with the learned potential PET-MAD, 64 runs (164 atoms): 2,078 to 4,706 s each on 4 vCPUs (AMD EPYC, Intel Xeon).", "r²SCAN relaxation in our DFT code, 128 runs (164 atoms): 149 to 1,070 s each on 16 vCPUs (AMD EPYC, Intel Xeon).", "HSE06 single point in our DFT code, 4 runs (164 atoms): 526 to 915 s each on 16 vCPUs (AMD EPYC, Intel Xeon)."]}